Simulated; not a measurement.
{"series": "Permittivity and gap: rock-salt MgO with 4 Be for Mg in 16 formula units, with its cations in a quasi-random order, as a (111) film clamped to the lattice of an electrode", "what_changes": "the electrode", "about": "These values are gathered from the members' own records, and the series may have further members that aren't given here. A pair of members is compared in the methods that have both. The methods disagree on it if two put it in opposite orders, each by more than any stated margin, and it's otherwise too close to tell if one is within that margin. Signs are counted likewise. A percentage is null where the mean size is within the margin. Agreement between methods doesn't show that they're right.", "quantities": [{"quantity": "1000 over the static permittivity normal to the film", "methods_and_checks": ["DFT in VASP at 0 K, in small ordered cells, from structures that the learned potential PET-MAD proposed. Each functional has its own relaxations. Of the checks against measurements that bear on such cells, r²SCAN+rVV10 passed 2 and missed 2, as the members' records say. It missed the check of changes with doping and alloying. A doped cell is one arrangement in one shape of cell, either of which can decide the sign of a change. Measured films of about Mg₁₃Be₃O₁₆ have a permittivity of 18 (Lee and others), nearly twice MgO's, which this method misses: r²SCAN+rVV10 gives about 9.6, against MgO's 9.5."], "members": [{"member": "NbN", "note": "As the cell repeats, its added Be atoms form endless rows of sites under 4 Å apart. By formal charges, its ions' shifts give a polarisation in µC/cm² of 33.9 in r²SCAN+rVV10, 26 in PBEsol and 26.8 in the LDA. Since the film keeps the shear of its dopants' order, lengths in its plane differ by up to 2.3% in r²SCAN+rVV10 from those of an unsheared film on that electrode, whose permittivity could differ by tens of percent. Its own record lists a doubt.", "r²SCAN+rVV10": 88.4, "PBEsol": 72.6, "LDA": 80.6}, {"member": "TiN", "note": "As the cell repeats, its added Be atoms form endless rows of sites under 4 Å apart. By formal charges, its ions' shifts give a polarisation in µC/cm² of 53.7 in r²SCAN+rVV10, 51.6 in PBEsol and 51.7 in the LDA. Since the film keeps the shear of its dopants' order, lengths in its plane differ by up to 2.3% in r²SCAN+rVV10 from those of an unsheared film on that electrode, whose permittivity could differ by tens of percent. Its own record lists a doubt.", "r²SCAN+rVV10": 105.2, "PBEsol": 102.6, "LDA": 106.8}, {"member": "VN", "note": "As the cell repeats, its added Be atoms form endless rows of sites under 4 Å apart. By formal charges, its ions' shifts give a polarisation in µC/cm² of 37.8 in r²SCAN+rVV10, 35.4 in PBEsol and 35.3 in the LDA. Since the film keeps the shear of its dopants' order, lengths in its plane differ by up to 2.3% in r²SCAN+rVV10 from those of an unsheared film on that electrode, whose permittivity could differ by tens of percent. Its own record lists a doubt.", "r²SCAN+rVV10": 99.9, "PBEsol": 93.6, "LDA": 96.4}], "agreement": {"margin": 0.8, "all methods": {"on_each_member's_sign": {"agree": 3, "disagree": 0}, "on_each_pair's_order": {"agree": 3, "disagree": 0}}, "PBEsol against r²SCAN+rVV10": {"on_each_member's_sign": {"agree": 3, "disagree": 0}, "on_each_pair's_order": {"agree": 3, "disagree": 0}, "mean_difference": -8.23, "mean_absolute_difference_as_percent_of_the_mean_size": 8.4, "mean_absolute_difference_in_changes_between_members_as_percent_of_their_mean_size": 78.6}, "LDA against r²SCAN+rVV10": {"on_each_member's_sign": {"agree": 3, "disagree": 0}, "on_each_pair's_order": {"agree": 3, "disagree": 0}, "mean_difference": -3.23, "mean_absolute_difference_as_percent_of_the_mean_size": 4.4, "mean_absolute_difference_in_changes_between_members_as_percent_of_their_mean_size": 56.0}}}, {"quantity": "1000 over the mean static permittivity", "methods_and_checks": ["DFT in VASP at 0 K, in small ordered cells, from structures that the learned potential PET-MAD proposed. Each functional has its own relaxations. Of the checks against measurements that bear on such cells, r²SCAN+rVV10 passed 2 and missed 2, as the members' records say. It missed the check of changes with doping and alloying. A doped cell is one arrangement in one shape of cell, either of which can decide the sign of a change. Measured films of about Mg₁₃Be₃O₁₆ have a permittivity of 18 (Lee and others), nearly twice MgO's, which this method misses: r²SCAN+rVV10 gives about 9.6, against MgO's 9.5."], "members": [{"member": "NbN", "note": "As the cell repeats, its added Be atoms form endless rows of sites under 4 Å apart. By formal charges, its ions' shifts give a polarisation in µC/cm² of 33.9 in r²SCAN+rVV10, 26 in PBEsol and 26.8 in the LDA. Since the film keeps the shear of its dopants' order, lengths in its plane differ by up to 2.3% in r²SCAN+rVV10 from those of an unsheared film on that electrode, whose permittivity could differ by tens of percent. Its own record lists a doubt.", "r²SCAN+rVV10": 92.7, "PBEsol": 77.4, "LDA": 82.3}, {"member": "TiN", "note": "As the cell repeats, its added Be atoms form endless rows of sites under 4 Å apart. By formal charges, its ions' shifts give a polarisation in µC/cm² of 53.7 in r²SCAN+rVV10, 51.6 in PBEsol and 51.7 in the LDA. Since the film keeps the shear of its dopants' order, lengths in its plane differ by up to 2.3% in r²SCAN+rVV10 from those of an unsheared film on that electrode, whose permittivity could differ by tens of percent. Its own record lists a doubt.", "r²SCAN+rVV10": 99.7, "PBEsol": 96.4, "LDA": 100.0}, {"member": "VN", "note": "As the cell repeats, its added Be atoms form endless rows of sites under 4 Å apart. By formal charges, its ions' shifts give a polarisation in µC/cm² of 37.8 in r²SCAN+rVV10, 35.4 in PBEsol and 35.3 in the LDA. Since the film keeps the shear of its dopants' order, lengths in its plane differ by up to 2.3% in r²SCAN+rVV10 from those of an unsheared film on that electrode, whose permittivity could differ by tens of percent. Its own record lists a doubt.", "r²SCAN+rVV10": 104.7, "PBEsol": 98.5, "LDA": 101.6}], "agreement": {"margin": 0.8, "all methods": {"on_each_member's_sign": {"agree": 3, "disagree": 0}, "on_each_pair's_order": {"agree": 3, "disagree": 0}}, "PBEsol against r²SCAN+rVV10": {"on_each_member's_sign": {"agree": 3, "disagree": 0}, "on_each_pair's_order": {"agree": 3, "disagree": 0}, "mean_difference": -8.27, "mean_absolute_difference_as_percent_of_the_mean_size": 8.3, "mean_absolute_difference_in_changes_between_members_as_percent_of_their_mean_size": 100.0}, "LDA against r²SCAN+rVV10": {"on_each_member's_sign": {"agree": 3, "disagree": 0}, "on_each_pair's_order": {"agree": 3, "disagree": 0}, "mean_difference": -4.4, "mean_absolute_difference_as_percent_of_the_mean_size": 4.6, "mean_absolute_difference_in_changes_between_members_as_percent_of_their_mean_size": 89.2}}}, {"quantity": "the permittivity between fields of ±1 MV/cm normal to the film", "methods_and_checks": ["DFT in VASP at 0 K, in small ordered cells, from structures that the learned potential PET-MAD proposed. Each functional has its own relaxations. For such cells it has no check against measurements. A doped cell is one arrangement in one shape of cell, either of which can decide the sign of a change."], "members": [{"member": "NbN", "note": "As the cell repeats, its added Be atoms form endless rows of sites under 4 Å apart. Since the film keeps the shear of its dopants' order, lengths in its plane differ by up to 2.3% in r²SCAN+rVV10 from those of an unsheared film on that electrode, whose permittivity could differ by tens of percent. Its own record lists a doubt.", "r²SCAN+rVV10": 11.4, "PBEsol": 13.8, "LDA": 12.4}, {"member": "TiN", "note": "As the cell repeats, its added Be atoms form endless rows of sites under 4 Å apart. Since the film keeps the shear of its dopants' order, lengths in its plane differ by up to 2.3% in r²SCAN+rVV10 from those of an unsheared film on that electrode, whose permittivity could differ by tens of percent. Its own record lists a doubt.", "r²SCAN+rVV10": 9.51, "PBEsol": 9.75, "LDA": 9.36}, {"member": "VN", "note": "As the cell repeats, its added Be atoms form endless rows of sites under 4 Å apart. Since the film keeps the shear of its dopants' order, lengths in its plane differ by up to 2.3% in r²SCAN+rVV10 from those of an unsheared film on that electrode, whose permittivity could differ by tens of percent. Its own record lists a doubt.", "r²SCAN+rVV10": 10.0, "PBEsol": 10.7, "LDA": 10.4}], "agreement": {"margin": 0.3, "all methods": {"on_each_member's_sign": {"agree": 3, "disagree": 0}, "on_each_pair's_order": {"agree": 3, "disagree": 0}}, "PBEsol against r²SCAN+rVV10": {"on_each_member's_sign": {"agree": 3, "disagree": 0}, "on_each_pair's_order": {"agree": 3, "disagree": 0}, "mean_difference": 1.11, "mean_absolute_difference_as_percent_of_the_mean_size": 10.8, "mean_absolute_difference_in_changes_between_members_as_percent_of_their_mean_size": 114.3}, "LDA against r²SCAN+rVV10": {"on_each_member's_sign": {"agree": 3, "disagree": 0}, "on_each_pair's_order": {"agree": 3, "disagree": 0}, "mean_difference": 0.417, "mean_absolute_difference_as_percent_of_the_mean_size": 5.0, "mean_absolute_difference_in_changes_between_members_as_percent_of_their_mean_size": 60.8}}}, {"quantity": "the gap, in eV", "methods_and_checks": ["DFT in VASP at 0 K, in small ordered cells, from structures that the learned potential PET-MAD proposed. Each functional has its own relaxations, but for the hybrids and any G₀W₀, which are on the r²SCAN+rVV10 structures. Of the checks against measurements that bear on such cells, HSE06 passed 1 and missed none, as the members' records say. A doped cell is one arrangement in one shape of cell, either of which can decide the sign of a change."], "members": [{"member": "NbN", "note": "As the cell repeats, its added Be atoms form endless rows of sites under 4 Å apart. Since the film keeps the shear of its dopants' order, lengths in its plane differ by up to 2.3% in r²SCAN+rVV10 from those of an unsheared film on that electrode, whose permittivity could differ by tens of percent. Its own record lists a doubt.", "r²SCAN+rVV10": 4.36, "PBEsol": 3.52, "LDA": 3.7, "HSE06": 5.39, "dielectric-dependent hybrid": 6.88}, {"member": "TiN", "note": "As the cell repeats, its added Be atoms form endless rows of sites under 4 Å apart. Since the film keeps the shear of its dopants' order, lengths in its plane differ by up to 2.3% in r²SCAN+rVV10 from those of an unsheared film on that electrode, whose permittivity could differ by tens of percent. Its own record lists a doubt.", "r²SCAN+rVV10": 5.28, "PBEsol": 4.43, "LDA": 4.7, "HSE06": 6.25, "dielectric-dependent hybrid": 7.64}, {"member": "VN", "note": "As the cell repeats, its added Be atoms form endless rows of sites under 4 Å apart. Since the film keeps the shear of its dopants' order, lengths in its plane differ by up to 2.3% in r²SCAN+rVV10 from those of an unsheared film on that electrode, whose permittivity could differ by tens of percent. Its own record lists a doubt.", "r²SCAN+rVV10": 5.5, "PBEsol": 4.6, "LDA": 4.92, "HSE06": 6.48, "dielectric-dependent hybrid": 7.9}], "agreement": {"margin": 0.02, "all methods": {"on_each_member's_sign": {"agree": 3, "disagree": 0}, "on_each_pair's_order": {"agree": 3, "disagree": 0}}, "PBEsol against r²SCAN+rVV10": {"on_each_member's_sign": {"agree": 3, "disagree": 0}, "on_each_pair's_order": {"agree": 3, "disagree": 0}, "mean_difference": -0.863, "mean_absolute_difference_as_percent_of_the_mean_size": 17.1, "mean_absolute_difference_in_changes_between_members_as_percent_of_their_mean_size": 5.3}, "LDA against r²SCAN+rVV10": {"on_each_member's_sign": {"agree": 3, "disagree": 0}, "on_each_pair's_order": {"agree": 3, "disagree": 0}, "mean_difference": -0.607, "mean_absolute_difference_as_percent_of_the_mean_size": 12.0, "mean_absolute_difference_in_changes_between_members_as_percent_of_their_mean_size": 7.0}, "HSE06 against r²SCAN+rVV10": {"on_each_member's_sign": {"agree": 3, "disagree": 0}, "on_each_pair's_order": {"agree": 3, "disagree": 0}, "mean_difference": 0.993, "mean_absolute_difference_as_percent_of_the_mean_size": 19.7, "mean_absolute_difference_in_changes_between_members_as_percent_of_their_mean_size": 5.3}, "dielectric-dependent hybrid against r²SCAN+rVV10": {"on_each_member's_sign": {"agree": 3, "disagree": 0}, "on_each_pair's_order": {"agree": 3, "disagree": 0}, "mean_difference": 2.43, "mean_absolute_difference_as_percent_of_the_mean_size": 48.1, "mean_absolute_difference_in_changes_between_members_as_percent_of_their_mean_size": 14.0}}}]}